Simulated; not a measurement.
{"formula": "Ca13Y6F43", "space_group": "R3", "property": "electric field gradients and quadrupole couplings", "method": {"name": "r²SCAN", "program": "dft", "known_error": "In our tests on 74 crystals, none a known magnet or with a U, 83 quadrupole couplings lay typically 10% from the measured ones, but small ones can be far off, and in four salts with nearly degenerate d orbitals Fe's Mössbauer splittings were mostly 1.6 to 3 times too large."}, "notes": ["The gradients are for atoms at rest. Vzz is the tensor's principal value of largest size. A coupling is the size of eQVzz/h, for the isotope's tabulated quadrupole moment Q (Stone, IAEA, INDC(NDS)-0833, 2021). A site's number counts its element's sites in the structure's order.", "The gradients are those of the magnetic state, whose order, uneven filling of the orbitals or slight distortion can give a site a gradient or an asymmetry that the structure's symmetry forbids. Where it makes a site's atoms differ, the largest is given. An NQR line leaves out the hyperfine field of that order, which would split it.", "The remaining notes are on the crystal's structure and ground state.", "r²SCAN can choose the wrong magnetic order, or give one to a crystal that really has none."], "caution": "Some of these results are doubtful; see the notes after them.", "values": {"sites": {"Ca1": {"Vzz_1e21_V_per_m2": 2.46, "asymmetry": 0.0, "Vzz_axis": "along c", "isotope": "43Ca", "quadrupole_coupling_size_MHz": 2.43, "highest_NQR_line_MHz": 0.52}, "Ca2": {"Vzz_1e21_V_per_m2": -1.74, "asymmetry": 0.87, "Vzz_axis": "towards a neighbouring F", "isotope": "43Ca", "quadrupole_coupling_size_MHz": 1.72, "highest_NQR_line_MHz": 0.338}, "Ca3": {"Vzz_1e21_V_per_m2": -1.07, "asymmetry": 0.49, "Vzz_axis": "towards a neighbouring F", "isotope": "43Ca", "quadrupole_coupling_size_MHz": 1.05, "highest_NQR_line_MHz": 0.22}, "Ca4": {"Vzz_1e21_V_per_m2": -1.94, "asymmetry": 0.71, "Vzz_axis": "at 51° to its shortest bond (to F)", "isotope": "43Ca", "quadrupole_coupling_size_MHz": 1.92, "highest_NQR_line_MHz": 0.389}, "Ca5": {"Vzz_1e21_V_per_m2": 0.8, "asymmetry": 0.58, "Vzz_axis": "at 70° to its shortest bond (to F)", "isotope": "43Ca", "quadrupole_coupling_size_MHz": 0.792, "highest_NQR_line_MHz": 0.164}, "Y1": {"Vzz_1e21_V_per_m2": 9.43, "asymmetry": 0.45}, "Y2": {"Vzz_1e21_V_per_m2": 6.95, "asymmetry": 0.21}, "F1": {"Vzz_1e21_V_per_m2": -4.29, "asymmetry": 0.0}, "F2": {"Vzz_1e21_V_per_m2": -2.68, "asymmetry": 0.14}, "F3": {"Vzz_1e21_V_per_m2": -1.67, "asymmetry": 0.81}, "F4": {"Vzz_1e21_V_per_m2": 1.55, "asymmetry": 0.54}, "F5": {"Vzz_1e21_V_per_m2": 0.71, "asymmetry": 0.87}, "F6": {"Vzz_1e21_V_per_m2": 2.05, "asymmetry": 0.9}, "F7": {"Vzz_1e21_V_per_m2": 1.51, "asymmetry": 0.89}, "F8": {"Vzz_1e21_V_per_m2": 0.84, "asymmetry": 0.68}, "F9": {"Vzz_1e21_V_per_m2": 1.54, "asymmetry": 0.72}, "F10": {"Vzz_1e21_V_per_m2": 2.43, "asymmetry": 0.84}, "F11": {"Vzz_1e21_V_per_m2": -1.86, "asymmetry": 0.47}, "F12": {"Vzz_1e21_V_per_m2": 1.64, "asymmetry": 0.5}, "F13": {"Vzz_1e21_V_per_m2": 1.79, "asymmetry": 0.73}, "F14": {"Vzz_1e21_V_per_m2": 1.96, "asymmetry": 0.33}, "F15": {"Vzz_1e21_V_per_m2": 2.5, "asymmetry": 0.45}}}, "structure": {"cell": {"a": 16.846, "c": 9.632}, "sites": [["Ca", "3a", 0, 0, 0], ["Ca", "9b", 0.0316, 0.7593, 0.3083], ["Ca", "9b", 0.0685, 0.5063, 0.6332], ["Ca", "9b", 0.093, 0.3931, 0.2991], ["Ca", "9b", 0.1728, 0.7688, 0.6323], ["Y", "9b", 0.0163, 0.8725, 0.6458], ["Y", "9b", 0.1431, 0.0161, 0.2882], ["F", "3a", 0, 0, 0.3826], ["F", "9b", 0.013, 0.9067, 0.1893], ["F", "9b", 0.0173, 0.8825, 0.8842], ["F", "9b", 0.0293, 0.7466, 0.5611], ["F", "9b", 0.0377, 0.7573, 0.0515], ["F", "9b", 0.0633, 0.5137, 0.3888], ["F", "9b", 0.0648, 0.5012, 0.8776], ["F", "9b", 0.085, 0.3814, 0.5439], ["F", "9b", 0.0853, 0.3869, 0.0384], ["F", "9b", 0.0869, 0.1921, 0.4554], ["F", "9b", 0.1299, 0.0153, 0.6994], ["F", "9b", 0.1518, 0.019, 0.0465], ["F", "9b", 0.1633, 0.7665, 0.3927], ["F", "9b", 0.1779, 0.7752, 0.8817], ["F", "9b", 0.1909, 0.1138, 0.4637]], "relaxed_in": "r²SCAN", "starting_structure": "a calculated one from the Materials Project"}, "ground_state": {"method": "r²SCAN", "program": "dft", "energy_above_hull_meV_per_atom": 20, "magnetic_order": "ferromagnetic", "kind_of_order_is_decided_in_this_method": false}, "notes_on_the_results": {"notes": ["Where the asymmetry is near 1, Vzz's sign and axis say little.", "The remaining notes are on the crystal's structure and ground state.", "The magnetic order is undecided, since no order with opposed spins was tried.", "Where a spin is spread over several atoms, as here, the gap in r²SCAN was typically about half of HSE06's in our tests."]}, "run_times": {"this_property": ["r²SCAN single point with electric field gradients (62 atoms, 4×4×4 k-mesh, spin-polarised): 4.2 min on 16 vCPUs (Intel Xeon)."]}}